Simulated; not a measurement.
{"formula": "La3AlN", "space_group": "Pm-3m", "property": "orbital make-up of the electronic states", "method": {"name": "r²SCAN+rVV10, with Löwdin's projections of the states", "program": "our DFT code", "known_error": "In our tests on 61 crystals, our DFT code and VASP agreed within 0.05 eV on a centre and 1 point on a share nine times in ten, but another choice of orbitals often changes a share by 10 to 60% of itself, and typically moves a centre by 0.1 eV, or by 0.3 for an early metal's d and 0.7 for a metal's p."}, "notes": ["Our DFT code projects the states on free atoms' orbitals, made orthogonal by Löwdin's method, and our own script averages over energy, so counts and shares are approximate.", "A shell's centre is the mean energy of the middle 80% of its filled states, over all its element's atoms, and its marks are the means around their 10% and 90% points. Its count includes its share of the bonds, so a formally empty shell has one too.", "What a shell has below the lowest energy that is counted, as in the 2s bands of N, O and F, is left out, so its count can be short.", "Energies are from the Fermi level, and states are counted down to −12 eV. A shell may have gaps between its marks, so its centre is a mean and needn't be a level. Weight in a distant band can pull a mark far out, and the centre too.", "Densities of states are of both spins, and are converged to about 5%, except beside narrow peaks and in dips. Those at the Fermi level are averaged over about 0.1 eV, so beside a steep edge they take in its tail.", "The rest of the states lies in shells that aren't named, such as most elements' outer s, or in no orbital, as between the atoms. Most metals' empty p shells aren't projected on, so their neighbours' counts and shares take in part of that weight.", "The d shell of La is wide enough to take in part of the neighbours' states, so its weight in the filled states and at the Fermi level can be too high.", "The f shell of La is empty in the free atom, so its count is mixed in from other states, and its weight in the filled states and at the Fermi level depends much on the projection."], "structure": {"cell": {"a": 5.082}, "sites": [["La", "3c", 0, 0.5, 0.5], ["Al", "1a", 0, 0, 0], ["N", "1b", 0.5, 0.5, 0.5]], "relaxed_in": "r²SCAN+rVV10", "starting_structure": "a calculated one from the Materials Project"}, "values": {"filled_shells": {"La 5d": {"electrons_per_atom": 1.9, "centre_eV": -1.69, "lower_mark_eV": -4.2, "upper_mark_eV": -0.3}, "La 4f": {"electrons_per_atom": 0.2, "centre_eV": -1.89, "lower_mark_eV": -3.7, "upper_mark_eV": -0.4}, "Al 3p": {"electrons_per_atom": 2.2, "centre_eV": -1.07, "lower_mark_eV": -1.8, "upper_mark_eV": -0.4}, "N 2p": {"electrons_per_atom": 3.9, "centre_eV": -2.98, "lower_mark_eV": -4.0, "upper_mark_eV": -1.9}}, "states_at_the_fermi_level_per_eV_per_atom": 0.46, "mean_states_per_eV_per_atom_in_ranges_from_the_fermi_level": {"−1.5 to 0 eV": 0.76, "−0.3 to 0 eV": 0.49, "0 to 0.3 eV": 0.43, "0 to 1.5 eV": 0.92}, "shares_at_the_fermi_level_percent": {"La 5d": 77, "Al 3p": 11, "La 4f": 7, "N 2p": 1, "the rest": 4}, "states_at_the_fermi_level_per_eV_per_atom_of_its_element": {"La 5d": 0.58, "La 4f": 0.056, "Al 3p": 0.24, "N 2p": 0.033}}, "ground_state": {"method": "r²SCAN+rVV10", "program": "our DFT code", "energy_above_hull_meV_per_atom": 0, "magnetic_order": "none"}, "notes_on_the_results": {"notes": ["Within 1.5 eV of the Fermi level the density of states, per eV and atom and averaged over about 0.1 eV, is highest (1.81) at +1.45 eV. Within 1.5 eV of the Fermi level it is lowest (0.42) at +0.15 eV."]}, "run_times": {"this_property": ["Our DFT code, r²SCAN+rVV10 single point with density of states (5 atoms, 7×7×7 k-mesh, 13×13×13 k-mesh for the density of states): 15 s on 4 vCPUs (Intel Xeon)."]}}